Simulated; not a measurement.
{"subject": "2H-MoTe₂ with F on 6.25% of the Te sites (1.6×10²¹ cm⁻³)", "series": ["Dopants on 6.25% of the Te sites of 2H-MoTe₂ (1.6×10²¹ cm⁻³)", "F on Te in 2H-MoTe₂"], "host": {"name": "2H-MoTe₂", "space_group": "P6_3/mmc", "conventional_vectors_ang": {"a": [3.542, 0.0, 0.0], "b": [-1.771, 3.068, 0.0], "c": [0.0, 0.0, 14.181]}, "about": "Its lattice was relaxed beforehand in our DFT code, with r²SCAN+rVV10. It's the bulk layered crystal, and not a monolayer. Where the cell has several layers, only one holds a dopant.", "conduction_edge_at": "0.58 of the way from Γ to K", "valence_edge_at": "Γ"}, "cell": {"about": "One neutral dopant in a periodic cell with the undoped lattice, so the dopants form an ordered array, all of them substitutional, with no pairs, clusters or compensating defects. It doesn't show whether so much can be dissolved, or how much of it would be active in a real sample. In particular, one neutral dopant can't form a negative DX centre by taking another's electron.", "formula": "Mo8Te15F", "nearest_dopants_apart_ang": 7.1, "vectors_ang": [[3.542, -6.135, 0.0], [-3.542, -6.135, 0.0], [0.0, 0.0, -14.181]]}, "structure": {"method": "r²SCAN+rVV10 in VASP 6.6.1 (our patched build), on a k-mesh of 4×4×4, shifted off Γ, with our own optimiser. PBEsol first relaxed 6 starts with no symmetry in a cell of 72 atoms: the dopant on its site, with its neighbours moved out or in, with a bond broken in either of two ways, and shaken. r²SCAN+rVV10 then relaxed the lowest few there, each with the symmetry that it nearly had, and the best once more with no symmetry and a bond stretched. The lowest, and up to three others that might be lower at this concentration, were then relaxed in this cell. A form with less symmetry is taken only if it's lower by about 0.03 eV. In r²SCAN+rVV10, a dopant whose valence differs from the replaced atom's began with a moment, and unless one is given lost it, or was lower without it. A hybrid's own relaxation, which wasn't run, might trap a carrier that this leaves free.", "site": "Te site, beside 3 Mo", "point_group": "3m", "keeps_the_site's_symmetry": true, "dopant's_move_ang": 0.25, "bonds_ang": ["Mo 2.260", "Mo 2.260", "Mo 2.260"], "the_replaced_atom's_bonds_ang": ["Mo 2.722", "Mo 2.722", "Mo 2.722"], "atoms_near_the_dopant_ang": ["F 0.000 0.000 0.000", "Mo 0.000 1.693 1.497", "Mo -1.466 -0.847 1.497", "Mo 1.466 -0.846 1.497"], "other_forms": [{"energy_over_it_eV": -0.02, "site": "Te site, beside 3 Mo", "point_group": "m", "keeps_the_site's_symmetry": false, "dopant's_move_ang": 0.62, "bonds_ang": ["Mo 2.181", "Mo 2.181", "Mo 2.882"]}], "notes": ["Another site or form lies close, and the other methods might prefer it."]}, "lattice_strain": {"method": "r²SCAN+rVV10 in VASP 6.6.1 (our patched build): the doped cell's stress, less the undoped cell's and corrected for the plane waves' cutoff and the forces left on its atoms, over the host's stiffness. This is the strain that would free the cell, to first order, averaged over the dopant's orientations. It includes the free carriers' own effect. The bands below are at the undoped lattice, and the gap's further change is the undoped host's under this strain, in r²SCAN+rVV10.", "known_error": "Against measured lattices, for 17 dopants in Si, Ge, diamond, GaAs, GaSb and two oxides, the median error in the strain over the dopants' density was 0.25 Å³, or 9%, with every sign right, which passed our check. In those oxides, Nb's in SrTiO₃ was 1% too large, and Sn's in In₂O₃ 37% too small. It has no layered host.", "mean_linear_strain_percent": -0.786, "by_axis_percent": {"across c": -1.316, "along c": 0.272}, "linear_strain_over_the_dopants'_density_ang3": -4.85, "gap's_further_change_eV": 0.049}, "bands": {"method": "Each method is a self-consistent run in VASP 6.6.1 (our patched build) on the structure above, with a Gaussian smearing of 0.08 eV and no spin–orbit coupling. Our own script unfolds its orbitals by projecting them on the host's Bloch states. A doped cell's band edge is where most of the weight of the host's edge state has gone, so the dopant's own states may lie in the gap beyond it. Where the dopant splits degenerate states, an edge or valley is the mean of those that fold onto one k-point of the cell. Changes are from the same cell with no dopant, and an edge's own shift is against the mean potential at the cores of the host's atoms beyond the dopant's neighbours. A share on an atom is that of the weight within all the atoms' spheres. Carriers count as free where over half of their orbital (or 35%, if that gives a whole number of them) lies on the host's few states nearest the edge, or nearly all on its nearest dozen, and the edge itself holds some. Two filled orbitals that share one such state evenly count as one. The plane waves reach 430 eV, with the PAW files F, Mo_sv and Te_GW. Levels are from the doped cell's valence edge, and their ranges are over the k-points that were run. The dopant's own are the states with over a quarter of their weight on it, within the energies that were looked at. For these levels, an edge that isn't well defined is taken as the undoped cell's, aligned by the potential at the cores, or, in a cell with no free carriers or partly filled band, as its lowest empty level, if that is higher.", "known_error": "Which of a dopant's carriers are bound, and its own levels, weren't checked against measurements, and one dopant in a cell can't be a mixture of charge states. Mo on 6.25% of In₂O₃'s In sites has no free electrons here in HSE06, though measured Mo-doped films have 2 to 5×10²⁰ cm⁻³. In our tests on F in ZnO and Al in Si, a cutoff of 620 eV with finer grids moved the meta-GGAs' change of gap, Fermi level and mass by at most 1%. For Al in 54 atoms of Si, a finer k-mesh moved HSE06's by 3%, 1% and under 1%. The array's shape matters. For 147 dopants in two shapes of cell, scaled to one concentration, r²SCAN's change of gap differed by a median of 0.012 eV (28% of it), and for one in ten by over 0.04 eV, or more than its own size.", "HSE06, a screened hybrid": {"k_mesh": "3×3×3, through Γ", "spin": "It was started with a moment, and the array's moments are all parallel. An edge's level is the two spins' mean.", "outcome": "It gives no free carriers to the host's bands. The Fermi level lies in a partly filled band of the dopant's own making.", "moment_bohr_magnetons": {"cell": 1.0, "in_the_dopant's_sphere": 0.0, "in_its_neighbours'": 0.89}, "undoped_gap_eV": 1.18, "gap_change_eV": 0.372, "conduction_edge": {"shift_eV": 0.242, "weight_kept_percent": 62, "on_the_dopant_percent": 0.2, "split_in_the_minority_spin_between": [{"shift_eV": -1.147, "weight_percent": 11}, {"shift_eV": 0.286, "weight_percent": 57}, {"shift_eV": 0.576, "weight_percent": 7}], "minority_spin_over_majority_eV": -0.039}, "valence_edge": {"shift_eV": -0.13, "weight_kept_percent": 83, "on_the_dopant_percent": 0.4, "minority_spin_over_majority_eV": 0.075}, "next_valleys": [{"band": "conduction", "at": "K", "from_the_edge_when_undoped_eV": 0.175, "change_eV": null}, {"band": "valence", "at": "K", "from_the_edge_when_undoped_eV": 0.054, "change_eV": null}], "impurity_bands_in_the_gap": [{"spin": "majority", "range_at_its_few_k_points_eV": [0.01, 1.07], "on_the_dopant_percent": 1, "on_its_neighbours_percent": 67, "can_hold_electrons": 1}, {"spin": "majority", "range_at_its_few_k_points_eV": [0.21, 1.07], "on_the_dopant_percent": 0, "on_its_neighbours_percent": 71, "can_hold_electrons": 1}, {"spin": "minority", "range_at_its_few_k_points_eV": [0.8, 1.92], "on_the_dopant_percent": 1, "on_its_neighbours_percent": 51, "can_hold_electrons": 1}], "energies_looked_at_eV": [-1.0, 2.6], "notes": ["Its k-mesh is too coarse to give a wide band's mean level or filling, and may part one such band into several entries."]}, "r²SCAN, a meta-GGA": {"k_mesh": "6×6×6, shifted off Γ", "spin": "It was started with a moment, and the array's moments are all parallel. An edge's level is the two spins' mean.", "outcome": "It gives no free carriers to the host's bands. The Fermi level lies in a partly filled band of the dopant's own making.", "moment_bohr_magnetons": {"cell": 0.7, "in_the_dopant's_sphere": 0.0, "in_its_neighbours'": 0.64}, "undoped_gap_eV": 0.878, "gap_change_eV": 0.3, "conduction_edge": {"shift_eV": 0.199, "weight_kept_percent": 51, "on_the_dopant_percent": 0.3, "split_in_the_majority_spin_between": [{"shift_eV": -1.199, "weight_percent": 11}, {"shift_eV": 0.166, "weight_percent": 51}, {"shift_eV": 0.432, "weight_percent": 13}], "minority_spin_over_majority_eV": 0.067}, "valence_edge": {"shift_eV": -0.1, "weight_kept_percent": 83, "on_the_dopant_percent": 0.4, "minority_spin_over_majority_eV": 0.044}, "next_valleys": [{"band": "conduction", "at": "K", "from_the_edge_when_undoped_eV": 0.139, "change_eV": null}, {"band": "valence", "at": "K", "from_the_edge_when_undoped_eV": 0.071, "change_eV": null}], "impurity_bands_in_the_gap": [{"spin": "majority", "mean_eV": 0.52, "range_eV": [0.09, 0.97], "filled_percent": 42, "on_the_dopant_percent": 1, "on_its_neighbours_percent": 70, "can_hold_electrons": 2}, {"spin": "minority", "mean_eV": 0.87, "range_eV": [0.4, 1.41], "filled_percent": 8, "on_the_dopant_percent": 1, "on_its_neighbours_percent": 65, "can_hold_electrons": 2}], "energies_looked_at_eV": [-1.0, 2.2]}, "TASK, a meta-GGA made for band gaps": {"k_mesh": "6×6×6, shifted off Γ", "spin": "It was started with a moment, and the array's moments are all parallel. An edge's level is the two spins' mean.", "outcome": "It gives no free carriers to the host's bands. The Fermi level lies in a partly filled band of the dopant's own making.", "moment_bohr_magnetons": {"cell": 0.96, "in_the_dopant's_sphere": 0.0, "in_its_neighbours'": 1.05}, "undoped_gap_eV": 1.085, "conduction_edge": {"note": "It isn't well defined, since the dopant spreads its weight over levels that lie well apart.", "split_in_the_majority_spin_between": [{"shift_eV": -1.416, "weight_percent": 11}, {"shift_eV": 0.133, "weight_percent": 49}, {"shift_eV": 0.406, "weight_percent": 16}]}, "valence_edge": {"shift_eV": -0.102, "weight_kept_percent": 83, "on_the_dopant_percent": 0.4, "minority_spin_over_majority_eV": 0.08}, "next_valleys": [{"band": "conduction", "at": "K", "from_the_edge_when_undoped_eV": 0.027, "change_eV": null}, {"band": "valence", "at": "K", "from_the_edge_when_undoped_eV": 0.04, "change_eV": null}], "impurity_bands_in_the_gap": [{"spin": "majority", "mean_eV": 0.51, "range_eV": [0.05, 0.96], "filled_percent": 49, "on_the_dopant_percent": 0, "on_its_neighbours_percent": 71, "can_hold_electrons": 2}, {"spin": "minority", "mean_eV": 0.93, "range_eV": [0.55, 1.57], "filled_percent": 2, "on_the_dopant_percent": 1, "on_its_neighbours_percent": 62, "can_hold_electrons": 1}], "energies_looked_at_eV": [-1.0, 2.4]}, "LAK, a meta-GGA made for gaps and bonding": {"k_mesh": "6×6×6, shifted off Γ", "spin": "It was started with a moment, and the array's moments are all parallel. An edge's level is the two spins' mean.", "outcome": "It gives no free carriers to the host's bands. The Fermi level lies in a partly filled band of the dopant's own making.", "moment_bohr_magnetons": {"cell": 1.0, "in_the_dopant's_sphere": 0.0, "in_its_neighbours'": 0.97}, "undoped_gap_eV": 0.941, "gap_change_eV": 0.317, "conduction_edge": {"shift_eV": 0.213, "weight_kept_percent": 51, "on_the_dopant_percent": 0.3, "split_in_the_majority_spin_between": [{"shift_eV": -1.308, "weight_percent": 11}, {"shift_eV": 0.158, "weight_percent": 51}, {"shift_eV": 0.417, "weight_percent": 13}], "minority_spin_over_majority_eV": 0.111}, "valence_edge": {"shift_eV": -0.104, "weight_kept_percent": 83, "on_the_dopant_percent": 0.4, "minority_spin_over_majority_eV": 0.074}, "next_valleys": [{"band": "conduction", "at": "K", "from_the_edge_when_undoped_eV": 0.172, "change_eV": null}, {"band": "valence", "at": "K", "from_the_edge_when_undoped_eV": 0.025, "change_eV": null}], "impurity_bands_in_the_gap": [{"spin": "majority", "mean_eV": 0.44, "range_eV": [-0.01, 0.87], "filled_percent": 50, "on_the_dopant_percent": 0, "on_its_neighbours_percent": 69, "can_hold_electrons": 2}, {"spin": "minority", "mean_eV": 1.03, "range_eV": [0.55, 1.57], "filled_percent": 0, "on_the_dopant_percent": 1, "on_its_neighbours_percent": 60, "can_hold_electrons": 2}], "energies_looked_at_eV": [-1.0, 2.2]}, "agreement": "The methods agree on the number of free carriers. At the undoped lattice the gap widens in HSE06, r²SCAN and LAK."}, "run_times": ["PBEsol relaxation of a doped cell in VASP, 6 runs (72 atoms): 638 to 1,423 s each on 16 vCPUs (AMD EPYC).", "r²SCAN+rVV10 relaxation of a doped cell in VASP, 6 runs (24 to 72 atoms): 1,162 to 10,520 s each on 32 vCPUs (AMD EPYC, Intel Xeon).", "r²SCAN+rVV10 relaxation of a doped cell in VASP (24 atoms): 1,787 s on 16 vCPUs (AMD EPYC).", "r²SCAN+rVV10 stress of the doped cell in VASP (24 atoms): 1,350 s on 32 vCPUs (AMD EPYC).", "r²SCAN+rVV10 stress of the undoped cell in VASP (24 atoms): 781 s on 16 vCPUs (Intel Xeon).", "r²SCAN bands of the doped cell in VASP (24 atoms): 913 s on 32 vCPUs (AMD EPYC).", "r²SCAN bands of the undoped cell in VASP (24 atoms): 557 s on 16 vCPUs (AMD EPYC).", "TASK bands of the doped cell in VASP (24 atoms): 625 s on 32 vCPUs (AMD EPYC).", "TASK bands of the undoped cell in VASP (24 atoms): 303 s on 16 vCPUs (AMD EPYC).", "LAK bands of the doped cell in VASP (24 atoms): 760 s on 32 vCPUs (AMD EPYC).", "LAK bands of the undoped cell in VASP (24 atoms): 514 s on 16 vCPUs (AMD EPYC).", "HSE06 bands of the doped cell in VASP (24 atoms): 4,889 s on 32 vCPUs (Intel Xeon).", "HSE06 bands of the undoped cell in VASP (24 atoms): 2,731 s on 32 vCPUs (AMD EPYC)."]}